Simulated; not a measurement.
{"formula": "Li2CdSiS4", "space_group": "I-4", "property": "refractive index and optical absorption", "method": {"name": "r²SCAN by independent particles, moved to HSE06's gap, without excitons, local fields, phonons or spin–orbit coupling", "program": "dft", "known_error": "In our tests on 54 crystals with direct gaps over 1.2 eV, it missed the refractive index measured below the gap by 3% on average, while Abbe numbers were about a quarter too high, and absorption near the edge was often only half the measured."}, "notes": ["The remaining notes are on the crystal's structure and ground state.", "The gap in r²SCAN is typically 20 to 30% too narrow, by our tests."], "caution": "The crystal's structure or ground state is in some doubt; see the notes after the results.", "structure": {"cell": {"a": 5.622, "c": 10.554}, "sites": [["Li", "2a", 0, 0, 0], ["Li", "2c", 0, 0.5, 0.25], ["Cd", "2b", 0, 0, 0.5], ["Si", "2d", 0, 0.5, 0.75], ["S", "8g", 0.2122, 0.2675, 0.863]], "relaxed_in": "r²SCAN", "starting_structure": "a calculated one, made by putting other elements into a structure from the Materials Project or the Crystallography Open Database and relaxing it with the learned potential PET-OMat"}, "values": {"refractive_index_at_long_wavelengths": 2.11, "electronic_permittivity": 4.45, "refractive_index_at_589_nm": 2.18, "refractive_index_at_589_nm_by_polarisation": {"across c": 2.17, "along c": 2.19}, "birefringence_at_long_wavelengths": 0.014, "birefringence_at_589_nm": 0.019, "abbe_number": 22, "onset_of_direct_absorption_at_1_per_μm_eV": 4.52, "onset_above_band_gap_eV": 0.17, "onset_of_direct_absorption_at_10_per_μm_eV": 4.97, "direct_absorption_at_589_nm_per_μm": 0, "efficiency_of_an_ideal_solar_cell_0.5_μm_thick_by_direct_absorption_percent": 0.0}, "ground_state": {"method": "r²SCAN", "program": "dft", "energy_above_hull_meV_per_atom": 11, "magnetic_order": "none"}, "notes_on_the_results": {"notes": ["Every transition is moved up by 0.58 eV, which makes the least direct gap 4.49 eV, as in HSE06. The band gap in HSE06 is 4.35 eV, and without phonons nothing is absorbed between the two.", "The transition across r²SCAN's least direct gap, at Γ, is allowed: its Kane energy 2|p|²/m is 5.76 eV, as a mean over polarisations (8.6 across c and 0.00 along c). That is summed over the 2 transitions within about 0.03 eV of the lowest. Another strong transition lies only 0.08 eV higher, and isn't counted.", "The polarisations' onsets lie close together: their spread, from where one reaches 1 per μm to where all do, is 0.07 eV.", "Up to 11 eV, the mean ε₂, smoothed by 0.1 eV, has peaks of 6.2 at 5.5 eV, 6.3 at 6.0 eV, 7.0 at 6.8 eV and 8.0 at 8.4 eV.", "The onsets share the error of HSE06's gap. In our tests on crystals other than halides to which it gave 4 to 6 eV, HSE06 missed 14 measured band gaps by 0.4 eV on average, nearly always too narrow, and 28 edges of absorption by as much, either way.", "The remaining notes are on the crystal's structure and ground state.", "The crystal lies 11 meV per atom above another structure of this formula, one from Alexandria in space group Pmn2_1."]}, "run_times": {"this_property": ["HSE06 single point with band energies (8 atoms, 32 k-points, bands at 3 k-points): 12 s on 16 vCPUs (Intel Xeon).", "r²SCAN single point with independent-particle optics (8 atoms, 5×5×5 k-mesh, 60 bands, k·p interpolation between the k-points): 25 s on 4 vCPUs (Intel Xeon).", "r²SCAN single point with independent-particle optics (8 atoms, 5×5×5 k-mesh, 1 k-point for the optics, 18 empty bands): 12 s on 4 vCPUs (Intel Xeon).", "Together these used 5.7 vCPU-minutes."]}}